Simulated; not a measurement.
{"title": "First ligand exchange, on hydroxylated rutile SnO₂(110), with 4.7 terminal OH and 4.7 bridging OH per nm²: SnEt₄ binds at O–H and loses Et as C₂H₆", "sort": "first ligand exchange", "process": "Steps of this sort occur in a precursor's half-cycle of atomic layer deposition. These molecules and this surface are one of many combinations that were calculated for comparison, and need not be a working process.", "equation": "O–H* + SnEt₄ → O–SnEt₃* + C₂H₆", "notation": "A star marks what is bound to the surface. Et is ethyl.", "surface": "hydroxylated rutile SnO₂(110), with 4.7 terminal OH and 4.7 bridging OH per nm²", "molecules": ["SnEt₄, tetraethyltin", "C₂H₆, ethane"], "series": [{"series": "on several surfaces: SnEt₄ binds at X–H and loses Et as C₂H₆", "what_changes": "the surface", "here": "hydroxylated rutile SnO₂(110), with 4.7 terminal OH and 4.7 bridging OH per nm²"}, {"series": "on hydroxylated rutile SnO₂(110), with 4.7 terminal OH and 4.7 bridging OH per nm²: SnL₄ binds at O–H and loses L as HL", "what_changes": "the ligand L", "here": "Et"}], "method": {"slab": "The slab was cut from the bulk crystal, with 4 trilayers, of which the lowest 2 are held. Water was split on it, at places that were sought with the learned potential PET-MAD and ranked in r²SCAN+rVV10. Its back has the same ending, which is held too. The cell has r²SCAN+rVV10's own lattice constants. Binding on this face changes with the number of layers. On the bare slab, split water is bound about 0.1 eV (6%) more weakly than with five or six. For this record DFT relaxed all but the 90 held atoms of the slab's 180 (Sn₄₈H₂₄O₁₀₈), in a periodic cell of 11.71 by 11.71 Å at 70° (1.29 nm²) that is 35 Å high.", "dft": "Plane-wave PAW DFT in our DFT code, with a cutoff of 540 eV (around which the plane waves fade out), the Γ point alone, Gaussian smearing of 0.01 eV and a dipole correction. Each gas is one molecule in a box, at the same cutoff. Structures were converged on r²SCAN+rVV10's own forces, to 0.03 eV/Å unless a doubt says otherwise, by our optimiser, in which a learned potential only chooses the next point. Each energy is then a single point with a search for lower electronic states, magnetic ones included. The values in HSE06-D3(BJ), rev-vdW-DF2 and RPBE are such single points on r²SCAN+rVV10's structures, and not those methods' own minima or saddles. RPBE has no dispersion term, so can put a state that dispersion binds, as it does a large adsorbed molecule, far too high.", "search": "Paths were searched with the potential PET-MAD (PET-MAD-S 1.6, learned from r²SCAN without spin), with D3(BJ) added. From 28 choices of reacting atoms it relaxed 224 poses with the bonds half made, tried to climb from 34 of them to saddles, and drove the bonds from 20 other starts, and found 22 paths, repeats included. The choices were of these sorts: at an OH bonded to one Sn, with that group's own hydrogen; at an OH bonded to two Sn, with that group's own hydrogen; at an OH bonded to two Sn, with the proton of a neighbour, an OH bonded to one Sn; at an OH bonded to one Sn, with the proton of a neighbour, an OH bonded to one Sn; at an OH bonded to one Sn, with the proton of a neighbour, an OH bonded to two Sn; at an OH bonded to two Sn, with the proton of a neighbour, an OH bonded to two Sn; at an OH bonded to two Sn, with that group's own hydrogen, from a start that also touches an OH bonded to one Sn; at an OH bonded to one Sn, with that group's own hydrogen, from a start that also touches an OH bonded to two Sn; and 3 more. A second learned potential made 192 further searches for saddles and relaxed 200 poses of the adsorbed gas. The path that is given began as the second potential's proposal. 10 of the lowest paths were then tried in DFT. The record gives one that runs downhill from the gas if there is one, and otherwise the lowest, preferring those without side reactions. Each saddle has a negative curvature in DFT, and was followed down on both sides. A lower path, or another reaction altogether, may exist. Any barrier between the gas and the path's start wasn't searched for in DFT.", "zero_point_terms": "They are harmonic, from the vibrations of 15 atoms at and around the reacting bonds, with all the others held. Each is for r²SCAN+rVV10's own states, and needn't suit a method whose value is between others. None is given for a value whose free molecule isn't wholly among those atoms.", "warnings": "The optimiser's points go through the program's interface for dynamics, which can warn of a trajectory's energy whenever the search jumps to an unrelated structure. A real change of electronic state at a given structure shows against its single point, and is then listed as a doubt."}, "known_errors": ["This sort of step missed our check against measurements. Against 4 measured apparent activation energies, of silanes with silica's OH and of water with Al–CH₃, with zero-point terms added, r²SCAN+rVV10 was off by 0.27 eV on average (31% of their mean size), and too low in 2. On the same structures the error was 0.26 eV (30%) in HSE06-D3(BJ), 0.28 eV (33%) in rev-vdW-DF2, 0.48 eV (56%) in RPBE. Of 5 differences over 0.3 eV between those cases, r²SCAN+rVV10 had the right sign in 3, and was off by 0.45 eV (55%) on average. One reference was measured in supercritical CO₂, and one is our slope through two measured rates. No barrier of a metal precursor, or on a nitride, was checked. As a rough test of energies, one molecule's ligand exchanges in r²SCAN+rVV10 released this share of a whole cycle's measured heat, which includes the film's condensation: 72% for Al₂O₃.", "In 97 random steps of this kind, searched with one potential, a second search with twice the tries found a path more than 0.1 eV lower, or one with no barrier, in 16, where barriers averaged 0.9 eV. Three slower ones hadn't ended, and neither search can find a mechanism that wasn't among its routes.", "On our structures, mostly of non-metals, VASP's single points repeated 133 of r²SCAN+rVV10's barriers to 0.008 eV on average (1% of their mean size), and 159 reaction energies to 0.012 eV (1%). A finer k-mesh moved such values by under 0.01 eV on average (under 1%), and by 0.17 eV at most.", "Energies are electronic ones, extrapolated to no smearing, with no zero-point, thermal or entropy terms and no spin–orbit coupling. They hold for this slab and coverage, and the slab's size wasn't varied for this case."], "doubts": ["Some of these results are doubtful; see the notes after them."], "reacting_bonds": {"site_and_mechanism": "at an OH bonded to one Sn, with that group's own hydrogen, from a start that also touches an OH bonded to two Sn (as the search began, since a pair that it drew together doesn't meet on the path)", "bonds_to_form": ["H180–C183", "Sn181–O171"], "bonds_to_break": ["O171–H180", "Sn181–C183"], "pairs_that_the_search_drew_together": ["Sn181–O160"]}, "outcome": "One saddle was found on the path.", "values": [{"quantity": "barrier", "definition": "The energy of the saddle less that of the adsorbed complex. The path itself starts 0.30 eV above the latter, and no barrier between those two was calculated.", "eV": {"r²SCAN+rVV10": 1.1, "HSE06-D3(BJ)": 1.21, "rev-vdW-DF2": 1.03, "RPBE": 1.17}, "agreement": "The slab's 3 methods with dispersion span 0.18 eV, or 16% of r²SCAN+rVV10's value.", "zero_point_term_to_add_eV": {"r²SCAN+rVV10": -0.13}}, {"quantity": "saddle's energy from the gas", "definition": "The energy of the saddle less that of the reactants apart. It's negative where the saddle lies below the gas's level.", "eV": {"r²SCAN+rVV10": 0.38, "HSE06-D3(BJ)": 0.42, "rev-vdW-DF2": 0.46, "RPBE": 1.7}, "agreement": "The slab's 3 methods with dispersion agree on the sign, and span 0.08 eV, or 21% of r²SCAN+rVV10's value. RPBE, without dispersion, has the same sign as r²SCAN+rVV10."}, {"quantity": "reverse barrier", "definition": "The energy of the saddle less that of the path's end.", "eV": {"r²SCAN+rVV10": 1.9, "HSE06-D3(BJ)": 1.96, "rev-vdW-DF2": 1.8, "RPBE": 1.85}, "agreement": "The slab's 3 methods with dispersion span 0.16 eV, or 8% of r²SCAN+rVV10's value.", "zero_point_term_to_add_eV": {"r²SCAN+rVV10": -0.13}}, {"quantity": "largest rise", "definition": "Each method's own largest rise from one state to a later one, between the reactants and the products, among the states that it calculated. In r²SCAN+rVV10 it's from the adsorbed complex to the saddle.", "eV": {"r²SCAN+rVV10": 1.1, "HSE06-D3(BJ)": 1.21, "rev-vdW-DF2": 1.03, "RPBE": 1.7}, "agreement": "The slab's 3 methods with dispersion span 0.18 eV, or 16% of r²SCAN+rVV10's value.", "zero_point_term_to_add_eV": {"r²SCAN+rVV10": -0.13}}, {"quantity": "adsorption energy", "definition": "The energy of the adsorbed complex less that of the reactants apart. It's negative where the gas binds, before it reacts. Only places near the reacting sites were searched.", "eV": {"r²SCAN+rVV10": -0.72, "HSE06-D3(BJ)": -0.79, "rev-vdW-DF2": -0.57, "RPBE": 0.53}, "agreement": "The slab's 3 methods with dispersion agree on the sign, and span 0.22 eV, or 31% of r²SCAN+rVV10's value. RPBE, without dispersion, has the opposite sign to r²SCAN+rVV10."}, {"quantity": "reaction energy", "definition": "The energy of the products apart less that of the reactants apart. It's negative where the step releases energy. The surface after was relaxed from this path's end, and may not be in its lowest form.", "eV": {"r²SCAN+rVV10": -1.27, "HSE06-D3(BJ)": -1.29, "rev-vdW-DF2": -1.14, "RPBE": -0.37}, "agreement": "The slab's 3 methods with dispersion agree on the sign, and span 0.15 eV, or 12% of r²SCAN+rVV10's value. RPBE, without dispersion, has the same sign as r²SCAN+rVV10."}, {"quantity": "reaction energy to the lowest product found", "definition": "The same equation's energy, to the lowest product of a separate search over sites and conformers, which a learned potential proposed and DFT relaxed. No path to that product was calculated. This case's series take this value. Its route or site, before it relaxed: at an OH bonded to two Sn, with the proton of a neighbour, an OH bonded to one Sn. In it O161 is bonded to Sn150, Sn147 and Sn181; H167 is bonded to O174; O174 is bonded to H167 and Sn144; Sn181 is bonded to O161, C197, C204 and C183. It's the lower of the two in r²SCAN+rVV10, but in RPBE the product of the plain reaction energy lies lower.", "eV": {"r²SCAN+rVV10": -1.35, "HSE06-D3(BJ)": -1.41, "rev-vdW-DF2": -1.12, "RPBE": -0.12}, "agreement": "The slab's 3 methods with dispersion agree on the sign, and span 0.29 eV, or 21% of r²SCAN+rVV10's value. RPBE, without dispersion, has the same sign as r²SCAN+rVV10."}, {"quantity": "reaction energy before anything leaves", "definition": "The energy of the path's end less that of the reactants apart.", "eV": {"r²SCAN+rVV10": -1.52, "HSE06-D3(BJ)": -1.54, "rev-vdW-DF2": -1.34, "RPBE": -0.15}, "agreement": "The slab's 3 methods with dispersion agree on the sign, and span 0.20 eV, or 13% of r²SCAN+rVV10's value. RPBE, without dispersion, has the same sign as r²SCAN+rVV10."}, {"quantity": "desorption energy of what leaves", "definition": "The energy of the products apart less that of the path's end. It includes the surface's relaxation afterwards, and no barrier to it was searched for.", "eV": {"r²SCAN+rVV10": 0.25, "HSE06-D3(BJ)": 0.25, "rev-vdW-DF2": 0.2, "RPBE": -0.22}, "agreement": "The slab's 3 methods with dispersion agree on the sign, and span 0.05 eV, or 20% of r²SCAN+rVV10's value. RPBE, without dispersion, has the opposite sign to r²SCAN+rVV10."}], "rate_constants": {"about": "log₁₀ of rates in s⁻¹ over one saddle at one site, by harmonic transition-state theory. Each takes its method's energies, and r²SCAN+rVV10's quantum vibrations of the atoms that the zero-point terms cover, with those under 50 cm⁻¹ raised to that. The spread is that of the methods with dispersion. It isn't the whole error, since tunnelling, other paths, anharmonic motion and the other atoms' entropy are left out. None is given where a barrier is too low for the theory, or from a molecule that the method binds by under 3kT. They haven't been checked against measurements, and aren't rates of growth or etching.", "tables": [{"of": "From the adsorbed complex over the saddle. The molecule can desorb instead, so this doesn't rank gases by how readily they react.", "rates": [{"celsius": 100, "log10_per_second": {"r²SCAN+rVV10": -0.6, "HSE06-D3(BJ)": -2.1, "rev-vdW-DF2": 0.4, "RPBE": null}, "spread_in_decades": 2.5}, {"celsius": 200, "log10_per_second": {"r²SCAN+rVV10": 2.2, "HSE06-D3(BJ)": 1.0, "rev-vdW-DF2": 3.0, "RPBE": null}, "spread_in_decades": 2.0}, {"celsius": 300, "log10_per_second": {"r²SCAN+rVV10": 4.1, "HSE06-D3(BJ)": 3.1, "rev-vdW-DF2": 4.7, "RPBE": null}, "spread_in_decades": 1.6}, {"celsius": 400, "log10_per_second": {"r²SCAN+rVV10": 5.3, "HSE06-D3(BJ)": 4.5, "rev-vdW-DF2": 5.9, "RPBE": null}, "spread_in_decades": 1.4}]}, {"of": "Backwards from the path's end over the saddle. The molecule can desorb instead, so this doesn't rank gases by how readily they react.", "rates": [{"celsius": 100, "log10_per_second": {"r²SCAN+rVV10": -11.3, "HSE06-D3(BJ)": -12.2, "rev-vdW-DF2": -10.0, "RPBE": null}, "spread_in_decades": 2.2}, {"celsius": 200, "log10_per_second": {"r²SCAN+rVV10": -6.3, "HSE06-D3(BJ)": -6.9, "rev-vdW-DF2": -5.2, "RPBE": null}, "spread_in_decades": 1.7}, {"celsius": 300, "log10_per_second": {"r²SCAN+rVV10": -2.9, "HSE06-D3(BJ)": -3.5, "rev-vdW-DF2": -2.1, "RPBE": null}, "spread_in_decades": 1.4}, {"celsius": 400, "log10_per_second": {"r²SCAN+rVV10": -0.6, "HSE06-D3(BJ)": -1.1, "rev-vdW-DF2": 0.1, "RPBE": null}, "spread_in_decades": 1.2}]}]}, "states": {"about": "All of these are r²SCAN+rVV10's, unless a key names another method. An atom's number is its place in the cell, and a bonded neighbour is any atom within about 1.3 times the sum of the covalent radii, which at a saddle can be a mere contact. Energies count from the surface before the step, with any arriving gas far away. An imaginary wavenumber is from DFT's curvature along a direction that the optimiser's model gave, so its size is a lower limit. Stiff vibrations are the harmonic ones above 1300 cm⁻¹, of the atoms around the reacting bonds alone. A slab's gap and edges are those of the whole thin slab at its k-points, surface states and underside included, so they aren't the material's own. Where a molecule has no bound empty level, its LUMO is a state of its box. The dipole is the whole cell's, and is positive where its positive end is on top.", "in_order": [{"state": "the surface before the step", "is": "a minimum", "lengths_Å": {"O171–H180": 0.97}, "stiff_vibrations_per_cm": [3004, 3734], "bonded_neighbours_Å": {"O160": "H168 1.00, Sn145 2.10, Sn150 2.11", "O171": "H180 0.97, Sn140 2.02", "H180": "O171 0.97"}, "bader_charges_e": {"O160": -1.27, "O171": -1.24, "H180": 0.59}, "gap_eV": {"r²SCAN+rVV10": 2.29, "HSE06-D3(BJ)": 3.39}, "band_edges_from_the_vacuum_eV": {"r²SCAN+rVV10": {"highest_filled": -7.49, "lowest_empty": -5.2}, "HSE06-D3(BJ)": {"highest_filled": -8.39, "lowest_empty": -5.0}}, "dipole_e_Å": -0.01}, {"state": "the arriving gas", "is": "a molecule of SnC₈H₂₀", "lengths_Å": {"Sn181–C183": 2.17}, "stiff_vibrations_per_cm": [1456, 3028, 3073], "bonded_neighbours_Å": {"Sn181": "C183 2.17, C190 2.17, C197 2.17, C204 2.17", "C183": "H188 1.09, H187 1.09, C182 1.53, Sn181 2.17"}, "bader_charges_e": {"Sn181": 1.54, "C183": -0.34}, "homo_lumo_gap_eV": {"r²SCAN+rVV10": 5.79, "HSE06-D3(BJ)": 6.05}}, {"state": "the adsorbed complex", "is": "a minimum off the path, the lowest that was found with the gas whole, which may lie at another site", "energy_eV": -0.72, "lengths_Å": {"Sn181–C183": 2.18, "Sn181–O174": 3.45, "H209–H180": 2.09}, "stiff_vibrations_per_cm": [1453, 3019, 3058, 3061, 3751], "bonded_neighbours_Å": {"O174": "H175 0.97, Sn144 2.02", "H180": "O171 0.97", "Sn181": "C197 2.17, C190 2.17, C204 2.17, C183 2.18", "C183": "H187 1.09, H188 1.09, C182 1.53, Sn181 2.18", "H209": "C204 1.09"}, "bader_charges_e": {"O174": -1.24, "H180": 0.59, "Sn181": 1.54, "C183": -0.33, "H209": -0.01, "sum over the atoms from the gas": 0.01}, "gap_eV": {"r²SCAN+rVV10": 0.74, "HSE06-D3(BJ)": 1.47}, "dipole_e_Å": -0.04}, {"state": "the path's start", "is": "a minimum", "energy_eV": -0.42, "lengths_Å": {"H180–C183": 2.96, "Sn181–O171": 3.48, "O171–H180": 0.99, "Sn181–C183": 2.18, "Sn181–O160": 4.69}, "other_bonds_since_the_reactants": "H168–O171 formed, and O160–H168 parted"}, {"state": "the saddle", "is": "a saddle", "energy_eV": 0.38, "lengths_Å": {"H180–C183": 1.33, "Sn181–O171": 3.07, "O171–H180": 1.35, "Sn181–C183": 2.35, "Sn181–O160": 4.4}, "angles_deg": {"O171–H180–C183": 160, "Sn181–C183–H180": 67, "H180–O171–Sn181": 40, "C183–Sn181–O171": 57}, "imaginary_wavenumber_per_cm": 1010, "stiff_vibrations_per_cm": [1301, 1381, 1585, 3015, 3039, 3246], "bonded_neighbours_Å": {"O160": "Sn145 2.02, Sn150 2.02", "O171": "H168 0.99, Sn140 2.08", "H180": "C183 1.33", "Sn181": "C204 2.15, C197 2.16, C190 2.16, C183 2.35", "C183": "H187 1.10, H188 1.10, H180 1.33, C182 1.53, Sn181 2.35"}, "bader_charges_e": {"O160": -1.27, "O171": -1.25, "H180": 0.41, "Sn181": 1.59, "C183": -0.45}, "gap_eV": {"r²SCAN+rVV10": 2.25, "HSE06-D3(BJ)": 3.09}, "dipole_e_Å": 0.89, "other_bonds_since_the_reactants": "H168–O171 formed, and O160–H168 parted"}, {"state": "the path's end", "is": "a minimum", "energy_eV": -1.52, "lengths_Å": {"H180–C183": 1.09, "Sn181–O171": 2.09, "O171–H180": 5.83, "Sn181–C183": 5.21, "Sn181–O160": 4.0}, "stiff_vibrations_per_cm": [1349, 1402, 1497, 1497, 2750, 3018, 3080, 3088], "bonded_neighbours_Å": {"O160": "Sn145 2.02, Sn150 2.02", "O171": "H168 1.02, Sn181 2.09, Sn140 2.10", "H180": "C183 1.09", "Sn181": "O171 2.09, C190 2.15, C204 2.16, C197 2.17", "C183": "H188 1.09, H180 1.09, H187 1.09, C182 1.52"}, "bader_charges_e": {"O160": -1.27, "O171": -1.3, "H180": -0.01, "Sn181": 1.74, "C183": 0.06}, "gap_eV": {"r²SCAN+rVV10": 1.58, "HSE06-D3(BJ)": 2.35}, "dipole_e_Å": 0.51, "other_bonds_since_the_reactants": "H168–O171 formed, and O160–H168 parted"}, {"state": "the surface after the step", "is": "a minimum", "lengths_Å": {"Sn181–O171": 2.09, "Sn181–O160": 4.01}, "stiff_vibrations_per_cm": [1349, 2754], "bonded_neighbours_Å": {"O160": "Sn145 2.02, Sn150 2.02", "O171": "H168 1.02, Sn181 2.09, Sn140 2.10", "Sn181": "O171 2.09, C190 2.15, C204 2.16, C197 2.17"}, "bader_charges_e": {"O160": -1.27, "O171": -1.3, "Sn181": 1.74}, "gap_eV": {"r²SCAN+rVV10": 1.65, "HSE06-D3(BJ)": 2.42}, "band_edges_from_the_vacuum_eV": {"r²SCAN+rVV10": {"highest_filled": -6.09, "lowest_empty": -4.44}, "HSE06-D3(BJ)": {"highest_filled": -6.64, "lowest_empty": -4.23}}, "dipole_e_Å": 0.54, "other_bonds_since_the_reactants": "H168–O171 formed, and O160–H168 parted"}, {"state": "the leaving gas", "is": "a molecule of C₂H₆", "lengths_Å": {"H180–C183": 1.09}, "stiff_vibrations_per_cm": [1407, 1503, 1504, 3036, 3093, 3094], "bonded_neighbours_Å": {"H180": "C183 1.09", "C183": "H187 1.09, H188 1.09, H180 1.09, C182 1.52"}, "bader_charges_e": {"H180": -0.02, "C183": 0.06}, "homo_lumo_gap_eV": {"r²SCAN+rVV10": 8.37, "HSE06-D3(BJ)": 8.77}}]}, "structures": {"about": "Positions in Å of the reacting groups and the atoms that hold them, with the vacuum along +z. The slab is periodic in its plane, so two bonded atoms may be printed a cell apart. The minima and saddles are r²SCAN+rVV10's.", "the path's start": "Sn140 4.50 -0.87 18.43; Sn145 3.86 2.77 18.50; Sn150 1.31 0.99 18.47; O160 2.71 1.68 19.77; H168 3.49 0.45 20.34; O171 4.00 -0.44 20.50; H180 3.31 -1.10 20.75; Sn181 3.35 -0.40 23.92; C182 5.33 -2.63 22.94; C183 3.87 -2.44 23.34; H184 5.59 -2.03 22.06; H185 6.01 -2.33 23.75; H186 5.55 -3.67 22.70; H187 3.61 -3.08 24.18; H188 3.21 -2.74 22.51; C189 1.61 -1.24 26.32; C190 2.85 -0.40 26.03; H191 0.73 -0.87 25.78; H192 1.75 -2.28 26.02; H193 1.35 -1.25 27.38; H194 3.71 -0.78 26.58; H195 2.70 0.64 26.34; C196 4.68 2.26 22.95; C197 5.05 0.90 23.52; H198 5.56 2.86 22.70; H199 4.09 2.84 23.67; H200 4.07 2.17 22.05; H201 5.70 0.34 22.84; H202 5.61 1.01 24.46; C203 0.94 1.53 23.50; C204 1.58 0.30 22.87; H205 1.61 2.39 23.47; H206 0.67 1.36 24.55; H207 0.02 1.82 22.97; H208 0.88 -0.54 22.84; H209 1.85 0.52 21.84", "the saddle": "Sn140 4.51 -0.85 18.48; Sn145 3.86 2.76 18.49; Sn150 1.32 0.99 18.49; O160 2.70 1.72 19.77; H168 3.69 0.34 20.46; O171 4.34 -0.41 20.51; H180 4.09 -1.35 21.44; Sn181 3.38 -0.65 23.41; C182 5.63 -2.69 22.66; C183 4.21 -2.46 22.16; H184 6.34 -2.13 22.06; H185 5.76 -2.39 23.71; H186 5.90 -3.74 22.58; H187 3.45 -3.04 22.71; H188 4.07 -2.87 21.15; C189 1.68 -2.64 25.03; C190 2.96 -1.82 25.18; H191 0.81 -2.00 24.85; H192 1.74 -3.34 24.20; H193 1.47 -3.23 25.93; H194 3.82 -2.46 25.38; H195 2.88 -1.12 26.02; C196 4.71 2.10 23.00; C197 5.05 0.71 23.53; H198 5.60 2.73 22.93; H199 4.00 2.61 23.65; H200 4.26 2.07 22.00; H201 5.86 0.25 22.95; H202 5.39 0.75 24.57; C203 0.94 1.15 23.71; C204 1.57 0.22 22.67; H205 1.59 1.99 23.95; H206 0.71 0.63 24.64; H207 0.00 1.56 23.33; H208 0.90 -0.60 22.41; H209 1.80 0.77 21.75", "the path's end": "Sn140 4.49 -0.86 18.48; Sn145 3.86 2.77 18.50; Sn150 1.32 0.99 18.48; O160 2.70 1.71 19.77; H168 3.57 0.46 20.34; O171 4.12 -0.38 20.49; H180 6.60 -5.15 22.75; Sn181 3.62 -1.21 22.34; C182 7.90 -3.42 22.92; C183 7.31 -4.71 23.46; H184 8.47 -3.60 22.01; H185 7.12 -2.69 22.68; H186 8.58 -2.96 23.64; H187 6.77 -4.55 24.40; H188 8.08 -5.46 23.65; C189 2.93 -4.27 22.65; C190 4.09 -3.31 22.41; H191 2.34 -3.99 23.52; H192 2.27 -4.32 21.79; H193 3.31 -5.28 22.82; H194 4.62 -3.54 21.48; H195 4.83 -3.38 23.21; C196 4.91 1.46 23.23; C197 5.15 -0.05 23.34; H198 5.75 2.03 23.62; H199 4.02 1.76 23.78; H200 4.75 1.77 22.20; H201 6.11 -0.33 22.89; H202 5.21 -0.36 24.39; C203 1.65 -0.19 24.45; C204 1.72 -0.39 22.94; H205 2.46 0.45 24.82; H206 1.72 -1.14 24.99; H207 0.71 0.27 24.74; H208 0.93 -1.06 22.59; H209 1.60 0.56 22.40"}, "notes_on_the_results": {"doubts": ["By the path's start, O160–H168 parted too. The equation doesn't show that, and the energies include it."]}, "run_times": ["search for the step's paths with the learned potential PET-MAD and D3(BJ) (209 atoms): 15,141 s on 16 vCPUs (AMD EPYC).", "first guesses at the step's saddles with the learned potential PET-MAD and D3(BJ) (209 atoms): 1,559 s on 16 vCPUs (AMD EPYC).", "searches for saddles and their ends with a learned potential, and not DFT, 3 runs (209 atoms): 59 to 323 s each on one shared H100.", "turning groups about their bonds, with no energies: 4 s on 4 vCPUs (AMD EPYC).", "relaxations with a learned potential, and not DFT, 2 runs (201 to 209 atoms): 45 to 51 s each on one shared H100.", "checks of the proposed structures with the learned potential PET-MAD and D3(BJ), 2 runs (209 atoms): 74 to 380 s each on 8 vCPUs (Intel Xeon).", "r²SCAN+rVV10 relaxation in our DFT code, with the learned potential PET-MAD choosing the steps, 11 runs (180 to 209 atoms): 66 to 343 s each on 16 vCPUs (AMD EPYC, Intel Xeon).", "r²SCAN+rVV10 single point in our DFT code, with a search for lower electronic states, 14 runs (180 to 209 atoms): 103 to 312 s each on 16 vCPUs (AMD EPYC, AMD EPYC 9755, Intel Xeon).", "r²SCAN+rVV10 relaxation of a molecule in our DFT code, with the learned potential PET-MAD choosing the steps (29 atoms): 46 s on 16 vCPUs (Intel Xeon).", "r²SCAN+rVV10 single point of a molecule in our DFT code, with a search for lower electronic states (29 atoms): 42 s on 16 vCPUs (AMD EPYC).", "r²SCAN+rVV10 search for saddles and their ends in our DFT code, with the learned potential PET-MAD choosing the steps (209 atoms): 4,615 s on 16 vCPUs (Intel Xeon).", "search for the lowest product with the learned potential PET-MAD and D3(BJ) (209 atoms): 1,272 s on 16 vCPUs (AMD EPYC).", "r²SCAN+rVV10 relaxation of a molecule in our DFT code, with the learned potential PET-MAD choosing the steps, 2 runs (8 atoms): 25 to 34 s each on 8 vCPUs (AMD EPYC).", "r²SCAN+rVV10 single point of a molecule in our DFT code, with a search for lower electronic states, 2 runs (8 atoms): 23 to 33 s each on 8 vCPUs (AMD EPYC, Intel Xeon).", "rev-vdW-DF2 single point in our DFT code, with a search for lower electronic states, 2 runs (180 to 201 atoms): 101 to 172 s each on 16 vCPUs (AMD EPYC, Intel Xeon).", "RPBE single point in our DFT code, with a search for lower electronic states, 2 runs (180 to 201 atoms): 91 to 149 s each on 16 vCPUs (AMD EPYC, Intel Xeon).", "HSE06-D3(BJ) single point in our DFT code, with a search for lower electronic states (201 atoms): 20 s on one H100.", "ωB97M-V single point in our DFT code, with a search for lower electronic states (201 atoms): 41 s on one H100.", "rev-vdW-DF2 single point of a molecule in our DFT code, with a search for lower electronic states (29 atoms): 39 s on 16 vCPUs (Intel Xeon).", "RPBE single point of a molecule in our DFT code, with a search for lower electronic states (29 atoms): 15 s on 16 vCPUs (AMD EPYC).", "HSE06-D3(BJ) single point of a molecule in our DFT code, with a search for lower electronic states (29 atoms): 12 s on one H100.", "rev-vdW-DF2 single point of a molecule in our DFT code, with a search for lower electronic states (8 atoms): 23 s on 8 vCPUs (AMD EPYC).", "RPBE single point of a molecule in our DFT code, with a search for lower electronic states (8 atoms): 15 s on 8 vCPUs (AMD EPYC).", "HSE06-D3(BJ) single point of a molecule in our DFT code, with a search for lower electronic states (8 atoms): 26 s on 8 vCPUs (AMD EPYC).", "HSE06-D3(BJ) single point in our DFT code, with a search for lower electronic states (180 atoms): 17 s on one H200.", "rev-vdW-DF2 single points on 4 structures in our DFT code, with a search for lower electronic states (209 atoms): 345 s on 16 vCPUs (AMD EPYC).", "RPBE single points on 4 structures in our DFT code, with a search for lower electronic states (209 atoms): 212 s on 16 vCPUs (AMD EPYC).", "HSE06-D3(BJ) single points on 4 structures in our DFT code, with a search for lower electronic states (209 atoms): 94 s on one H100.", "r²SCAN+rVV10 force constants by finite differences in our DFT code, 6 runs (29 to 209 atoms): 295 to 1,837 s each on 16 vCPUs (AMD EPYC, Intel Xeon).", "r²SCAN+rVV10 force constants by finite differences in our DFT code (8 atoms): 107 s on 8 vCPUs (Intel Xeon)."]}